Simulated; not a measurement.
{"formula": "SrC2", "space_group": "I4/mmm", "property": "relaxed structure and ground state", "method": {"name": "AM05", "program": "VASP 6.6.1", "in_general": "The crystal is relaxed with density functional theory in VASP, a plane-wave PAW code, using AM05, a GGA functional, with spin. DFT starts from a learned potential's guess (PET-MAD or PET-OMat) where that lies near the starting structure, and from the starting structure too where the guess goes far. A few collinear magnetic orders are tried wherever a moment survives, and the relaxation keeps the starting symmetry unless such an order lowers it. All this is at 0 K, for perfectly ordered crystals, without zero-point energy, spin–orbit coupling, a Hubbard U or long-range dispersion forces. VASP gives the energies, forces and stresses, and our own optimiser moves the atoms and the cell, with the stress corrected for the finite cutoff."}, "structure": {"cell": {"a": 4.078, "c": 6.768}, "sites": [["Sr", "2a", 0, 0, 0], ["C", "4e", 0, 0, 0.4068]], "relaxed_in": "AM05", "starting_structure": "a calculated one from the Materials Project", "before_relaxation": {"space_group": "I4/mmm", "cell": {"a": 4.098, "c": 6.813}, "sites": [["Sr", "2a", 0, 0, 0], ["C", "4e", 0, 0, 0.4079]]}}, "values": {"volume_Å3_per_atom": 18.76, "density_g_per_cm3": 3.29, "band_gap_eV": 1.53, "least_direct_gap_eV": 2.35, "magnetic_order": "none"}, "notes_on_the_results": {"notes": ["Relaxed SrC₂: space group I4/mmm, 3 atoms in the primitive cell, 18.76 Å³ per atom, 3.29 g/cm³", "Neighbours: Sr has 10 C (2 at 2.75 and 8 at 2.95 Å). C has 1 C at 1.26 Å and 5 Sr (1 at 2.75 and 4 at 2.95 Å).", "Elemental C couldn't be calculated in AM05, so there is no formation energy.", "Magnetism: no moments survive from a start with parallel spins.", "Band gap (AM05): 1.53 eV, indirect, from a point near k = (0, 0, 0.75) to the zone-boundary point k = (0.5, 0.5, 0). The least direct gap is 2.35 eV, at the zone-boundary point k = (0.5, 0.5, 0). Here k is in the reciprocal axes of the conventional cell."]}, "run_times": {"this_calculation": ["VASP, AM05 single point, 2 runs (3 atoms): 10 s (400 k-points) and 12 s (75 k-points, spin-polarised, light settings) on 16 vCPUs.", "The learned potential PET-OMat, finite-difference Hessian to precondition DFT's relaxation (3 atoms): 11 s on 4 vCPUs (AMD EPYC).", "VASP, AM05 relaxation (3 atoms, 75 k-points, 4 steps): 21 s on 16 vCPUs (Intel Xeon).", "VASP, AM05 single point with band energies (3 atoms, 200 k-points, bands at 122 k-points): 15 s on 16 vCPUs (Intel Xeon).", "Together these used 16 vCPU-minutes."]}}